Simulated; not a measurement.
{"defect": "interstitial H", "place": "1.6 Å from the electrode's outer plane at interface 1", "stack": "amorphous HfO₂ between TiN(001) electrodes", "series": ["Interstitial H, in a stack of amorphous HfO₂ between TiN(001) electrodes, by its depth", "Interstitials at interface 1, in a stack of amorphous HfO₂ between TiN(001) electrodes, by the element", "Interstitial H at the interface, for amorphous HfO₂ between electrodes, by the electrode"], "model": "The clean cell has 289 atoms and an area of 116 Å², with sides of 10.8 and 10.8 Å. It repeats the electrode and the oxide with no vacuum, so it's a shorted capacitor with two interfaces, whose outer planes of metal are 18.8 Å apart. The electrode is 5 atomic planes of rock-salt TiN(001). It has r²SCAN's lattice. The oxide has its exact formula, with no further oxygen for the electrode. So thin a glass lies partly in layers along the electrodes. The learned potential PET-MAD melted the oxide and cooled it over 19 ps to its bulk's density, with springs that kept the electrode whole and the layers from mixing. r²SCAN took the lowest of 3 such stacks, tried 14 local disturbances on it (none of the last round lowered it by over 0.06 eV), and relaxed its atoms and period. It is one model, and a real interface has many structures. A barrier comes from a straight line through the oxide's inner potentials, extended towards the metal, though in a glass they can bend. ", "method": "Plane-wave PAW DFT, with waves that fade out about a cutoff of 510 eV and end at 561, a shifted 2×2×1 k-mesh and 0.2 eV of Gaussian smearing, extrapolated to none. The meta-GGA r²SCAN relaxed all the atoms. The screened hybrid HSE06, the meta-GGA LAK and the GGA PBEsol are single points on its structures. Each functional's last run had a search for lower electronic states, and a free spin unless a note says otherwise. A hybrid gives the oxide the widest gap of these, and is the least suited to the metal. The learned potential PET-MAD tried it in 14 voids of this region, and relaxed 28 more starts around the best. r²SCAN relaxed 5 of the resulting forms. Before r²SCAN's lowest form was chosen, another learned potential relaxed 64 distortions of the best so far, and r²SCAN relaxed 3 of the new forms that it gave. The lattice is the clean stack's. Every formation energy includes r²SCAN's step to a 4×4×1 mesh, which is −0.04 eV. The oxide's band edges are its bulk's in the same functional, lined up by the potential at its inner atoms. A glass's lie in the tails of its bands. The cell is neutral, so any charge on the defect comes from the electrodes, whose Fermi level sets it. Every value is for this cell's 8.6 × 10¹³ defects per cm², with no correction to a lone defect. Inside the oxide that density favours smaller charges, lowers a positive defect's levels and raises a negative one's. No value has vibrations or temperature.", "known_errors": "Against 10 measured barriers for electrons, in stacks with stoichiometric interfaces, HSE06 was 1.34 eV off on average (42% of their size), mostly too low. That failed our check, as it did no better between like cases than predicting no change. Against 8 measured barriers for electrons, in stacks with oxidised interfaces, HSE06 was 0.80 eV off on average (25% of their size), mostly too low. That failed our check, as it did no better between like cases than predicting no change. A defect's shift of the barrier had the measured sign in 9 of 9 cases in HSE06, as a median over sites, though 7 of those medians were under 0.1 eV. No formation energy or size of a shift was checked. Where this model's barriers differ from a real gate's, a defect inside the oxide can take another charge there, and its energy differs by about its charge times that. In r²SCAN, doubling the cell's area (at one k-point) lowered the formation energies of charged defects inside the oxide by 0.07 to 0.21 eV in HfO₂ (four cases, averaging 3.5% of their mean size) and by 0.4 to 0.5 eV in SiO₂ (three, 23%). It moved two in amorphous Al₂O₃ by −0.1 and +0.7 eV, the second of which had rebuilt the small cell's glass, and two at an interface by up to 0.06 eV. A harder search, from other random starts, agreed within 0.02 eV in 22 of 23 sampled cases, and lowered one O vacancy in a glass by 1.4 eV (23%). Both used only PET-MAD. Further starts from another learned potential lowered 5 of 50 cases by over 0.1 eV, by a median of 0.4 eV (19%) and up to 4.8, and the method says whether this case had those. No search annealed, so a lower form can still be missed, above all in a glass.", "notes": ["In r²SCAN the bonding also changed over 5 Å from the defect (O207–Hf219, O208–Hf222 and Hf195–O242), which is particular to this model, and the bands' shifts include that dipole. Atoms there moved by up to 0.9 Å, so in another cell the energy could differ by half an eV or more.", "The barrier's shift is this form's, and not the defect's in general. In r²SCAN another form, in which no atom has left its site, is 1.13 eV higher, and at this cell's density shifts it by −0.06 eV instead of +0.27."], "conventions": "A formation energy exchanges atoms with H₂ molecules. Edges and peaks count from the Fermi level, and the near atoms' places from the defect, with z rising through the oxide from interface 1 to 2. The barrier runs from the Fermi level to the oxide's conduction edge. The bands' shift fades towards a far electrode because the two are shorted. The barrier's shift follows that of the bands back to the nearer interface, and a positive one raises the electrode's effective work function. A peak is one in the density of Kohn–Sham states on the oxide's atoms near the defect, between −5 and +2.8 eV, and isn't a charge transition level. An orbital of both spins that lay wholly on those atoms would count as two states.", "formation_energy_eV": {"HSE06": -0.61, "LAK": -0.82, "r²SCAN": -0.65, "PBEsol": -0.51}, "electron_barrier_of_the_clean_interface_eV": {"HSE06": 1.32, "LAK": 1.04, "r²SCAN": 1.04, "PBEsol": 0.93}, "shift_of_that_barrier_eV": {"HSE06": 0.28, "LAK": 0.29, "r²SCAN": 0.27, "PBEsol": 0.24}, "agreement_of_the_functionals": {"formation_energy": "the same sign in all, with a spread of 0.31 eV, or 48% of its mean size", "shift_of_the_barrier": "the same sign in all, with a spread of 0.05 eV, or 19% of its mean size"}, "relaxed_structure": {"r²SCAN": {"bonds_angstrom": {"H290": {"Ti125": 1.76, "Hf229": 1.99, "Hf266": 2.14}}, "new_bonds_between_host_atoms_angstrom": {"O144–Hf224": 2.04, "O148–Hf195": 2.07, "O153–Hf224": 2.31, "O182–Hf189": 2.38, "O207–Hf219": 2.41, "O208–Hf222": 2.79, "O223–Hf224": 2.01, "O255–Hf281": 2.49}, "broken_bonds_angstrom": {"Ti125–O144": 3.7, "O148–Hf224": 3.43, "O182–Hf224": 3.18, "Hf195–O242": 3.15, "O201–Hf224": 3.45}, "largest_move_of_a_host_atom_angstrom": {"within 5 Å": 1.42, "beyond": 0.87}, "near_atoms_angstrom": {"H290": [0.0, 0.0, 0.0], "Ti125": [0.27, 0.02, -1.74], "Hf229": [0.67, -1.68, 0.83], "O144": [0.6, 0.12, 1.94], "Hf266": [0.04, 1.92, 0.94], "N122": [-1.82, -0.44, -1.62], "N114": [-0.12, 2.04, -1.47], "N121": [0.69, -2.05, -1.48], "O184": [-2.02, 1.84, 0.54], "N113": [2.36, 0.37, -1.66], "O186": [-1.28, -2.62, 0.53], "O193": [1.94, 2.39, 0.41], "Ti126": [-2.21, 1.63, -1.53], "Ti129": [-1.4, -2.45, -1.61], "O289": [2.75, -1.83, 0.54], "Ti118": [1.91, 2.46, -1.67], "Ti124": [2.78, -1.7, -1.62]}}}, "other_minima_without_the_electronic_search": {"r²SCAN": [{"eV_higher": 0.84, "bonded_to": "two Hf and one Ti"}, {"eV_higher": 1.13, "bonded_to": "one N"}, {"eV_higher": 1.16, "bonded_to": "one N"}, {"eV_higher": 1.29, "bonded_to": "one N and one Ti"}, {"eV_higher": 1.45, "bonded_to": "one O"}]}, "electrons": {"HSE06": {"oxide_edges_nearest_the_defect_in_the_clean_stack_eV": {"valence": -4.24, "conduction": 1.32}, "those_edges_as_the_layer_of_defects_shifts_them_eV": {"valence": -4.13, "conduction": 1.43}, "peaks_that_it_adds_in_that_gap": "none found", "bader_electrons_gained_by_the_electrode": -0.4, "bader_charges": {"H290": -0.59, "Ti125": 1.82, "Hf229": 2.67, "Hf266": 2.72}, "their_changes_from_the_clean_stack": {"Ti125": -0.05, "Hf229": 0.02, "Hf266": 0.05}, "spin_on_the_near_atoms_muB": 0.0, "shift_of_the_oxide's_bands_eV_by_distance_from_that_interface": {"4 Å": 0.11, "7 Å": 0.17, "9 Å": 0.18, "12 Å": 0.14, "14 Å": 0.08}}, "LAK": {"oxide_edges_nearest_the_defect_in_the_clean_stack_eV": {"valence": -3.55, "conduction": 1.04}, "those_edges_as_the_layer_of_defects_shifts_them_eV": {"valence": -3.44, "conduction": 1.14}, "peaks_that_it_adds_in_that_gap": "none found", "bader_electrons_gained_by_the_electrode": -0.43, "bader_charges": {"H290": -0.62, "Ti125": 1.86, "Hf229": 2.68, "Hf266": 2.73}, "their_changes_from_the_clean_stack": {"Ti125": -0.03, "Hf229": 0.01, "Hf266": 0.04}, "spin_on_the_near_atoms_muB": 0.0, "shift_of_the_oxide's_bands_eV_by_distance_from_that_interface": {"4 Å": 0.1, "7 Å": 0.18, "9 Å": 0.17, "12 Å": 0.14, "14 Å": 0.08}}, "r²SCAN": {"oxide_edges_nearest_the_defect_in_the_clean_stack_eV": {"valence": -3.4, "conduction": 1.04}, "those_edges_as_the_layer_of_defects_shifts_them_eV": {"valence": -3.3, "conduction": 1.15}, "peaks_that_it_adds_in_that_gap": "none found", "bader_electrons_gained_by_the_electrode": -0.39, "bader_charges": {"H290": -0.59, "Ti125": 1.79, "Hf229": 2.62, "Hf266": 2.67}, "their_changes_from_the_clean_stack": {"Ti125": -0.05, "Hf229": 0.01, "Hf266": 0.05}, "spin_on_the_near_atoms_muB": 0.0, "shift_of_the_oxide's_bands_eV_by_distance_from_that_interface": {"4 Å": 0.1, "7 Å": 0.17, "9 Å": 0.17, "12 Å": 0.14, "14 Å": 0.07}}, "PBEsol": {"oxide_edges_nearest_the_defect_in_the_clean_stack_eV": {"valence": -2.97, "conduction": 0.93}, "those_edges_as_the_layer_of_defects_shifts_them_eV": {"valence": -2.88, "conduction": 1.01}, "peaks_that_it_adds_in_that_gap": "none found", "bader_electrons_gained_by_the_electrode": -0.35, "bader_charges": {"H290": -0.54, "Ti125": 1.67, "Hf229": 2.5, "Hf266": 2.55}, "their_changes_from_the_clean_stack": {"Ti125": -0.06, "Hf229": 0.01, "Hf266": 0.05}, "spin_on_the_near_atoms_muB": 0.0, "shift_of_the_oxide's_bands_eV_by_distance_from_that_interface": {"4 Å": 0.09, "7 Å": 0.15, "9 Å": 0.15, "12 Å": 0.12, "14 Å": 0.07}}}, "run_times": ["survey of an interstitial's places with the learned potential PET-MAD (290 atoms): 140 s on 16 vCPUs (AMD EPYC).", "search of the defect's forms with the learned potential PET-MAD (290 atoms): 799 s on 16 vCPUs (AMD EPYC).", "relaxation with r²SCAN, 10 runs (289 to 290 atoms): 139 to 1,982 s each on 16 vCPUs (AMD EPYC, Intel Xeon).", "single point with r²SCAN, 4 runs (289 to 290 atoms): 343 to 1,371 s each on 32 vCPUs (AMD EPYC, Intel Xeon).", "relaxations with a learned potential, and not DFT (290 atoms): 13 s on one shared H100.", "single point with HSE06, 2 runs (289 to 290 atoms): 304 to 363 s each on one H200.", "single point with LAK, 2 runs (289 to 290 atoms): 721 to 1,566 s each on 32 vCPUs (AMD EPYC).", "single point with PBEsol, 2 runs (289 to 290 atoms): 436 to 1,118 s each on 32 vCPUs (AMD EPYC)."]}